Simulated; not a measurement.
{"formula": "La2Rh3As", "space_group": "R-3m", "property": "optical response and colour of a metal", "method": {"name": "r²SCAN", "program": "dft", "known_error": "In our tests on 21 metals, its reflectance near 633 nm missed the measured one by 4 percentage points in the median, but by 19 to 28 in copper, TiN and AuAl₂, and in an earlier test by 38 in VN."}, "notes": ["The spectrum is that of independent particles, without local fields or spin–orbit coupling. The free electrons' damping isn't calculated, but taken as 0.1 eV. The transitions between bands are smeared by 0.1 eV, and their lifetimes, which would smooth peaks and dips, are left out.", "A reflectance is a flat surface's at normal incidence, and the colour is that of its mirror reflection in daylight. They and ε are means over polarisations. The film is free-standing and has that mean ε, and the sunlight is AM1.5G. The sphere is far smaller than the wavelength, and a value for a range is a mean over photon energy.", "r²SCAN misplaces the f levels of La, so the transitions from or to them are unreliable.", "The lowest plasmon is taken as the first energy at which ε₁ rises through zero with an ε₂ under 2, or under 5 if that zero is sharp. The strongest peak of energy loss can lie far higher. Over 8 eV ε₁ often grazes zero, so the plasmon can be many eV wide, and another zero could have counted. Its energy hasn't been tested against measurement."], "structure": {"cell": {"a": 5.692, "c": 12.11}, "sites": [["La", "6c", 0, 0, 0.3726], ["Rh", "9d", 0.5, 0, 0.5], ["As", "3a", 0, 0, 0]], "relaxed_in": "r²SCAN", "starting_structure": "a calculated one from the Alexandria database"}, "values": {"unscreened_plasma_energy_of_free_electrons_eV": 4.23, "least_unscreened_plasma_energy_over_polarisations_eV": 3.52, "polarisation_of_plasmon_and_onset": "along c", "lowest_plasmon_eV": 12.18, "interband_onset_eV": null, "reflectance_percent": {"450 nm": 48, "550 nm": 53, "633 nm": 57, "650 nm": 58}, "permittivity_at_633_nm": {"ε1": -2.5, "ε2": 23}, "interband_ε2": {"0.5 eV": 66, "0.75 eV": 45, "1 eV": 29, "1.25 eV": 25, "1.5 eV": 22, "2 eV": 21, "3 eV": 15, "5 eV": 9.4}, "plasmonic_quality_−ε1/ε2_at_633_nm": 0.11, "colour_CIELAB": {"L*": 78, "a*": 2, "b*": 5, "C*": 5}, "sunlight_absorbed_by_an_opaque_piece_percent": 42, "daylight_through_a_10_nm_film_percent": 25, "width_of_hyperbolic_range_eV": 0.0, "absorption_of_a_small_sphere_in_water_um2_per_um3": {"400 to 700 nm": 15, "700 to 1350 nm": 5.1}, "mean_interband_ε2_from_800_to_2500_nm": 35}, "ground_state": {"method": "r²SCAN", "program": "dft", "energy_above_hull_meV_per_atom": 103, "magnetic_order": "none"}, "notes_on_the_results": {"notes": ["The free electrons' plasma energy is 4.23 eV (3.5 across c and 5.4 along c). The plasmon is given for light polarised along c, where the crystal conducts best. That polarisation's ε₁ first rises through zero at 1.99 eV, but with an ε₂ of 15 that is too damped to count as a plasmon. The lowest zero that is sharp, or has little loss, is the plasmon at 12.18 eV.", "For light polarised along c, the ε₂ of the transitions between bands is already over 1 at 0.3 eV, the lowest energy that is looked at, so no onset is given. A clear window, in which it stays under 1 just above the plasmon, is looked for only where the plasmon lies under 5 eV.", "At 633 nm, by axis, ε is −3.5 + 26i across c and −0.37 + 16i along c. Depending on the polarisation, it reflects 60% across c and 50% along c, a contrast of 10 points.", "The absorption of a small sphere of it in water has no strong, clear peak between 0.5 and 5 eV, but rises to 55 μm² per μm³ by 5 eV. The sphere's plasmon needs ε₁ near −3.5 and a small ε₂.", "From 1.01 eV to 1.84 eV, ε₁ is negative for one polarisation and positive for another, and that is the widest of several such stretches. But to count as hyperbolic it has to be larger in size than ε₂ in both, and no such range is 0.05 eV wide. Within that stretch it comes nearest at 1.48 eV, where ε is 8.8 + 24i across c and −6.8 + 18i along c."]}, "run_times": {"this_property": ["r²SCAN single point with independent-particle optics (6 atoms, 676 k-points, 338-point k-mesh for the optics, 118 bands, k·p interpolation between the k-points): 96 s on 4 vCPUs (AMD EPYC)."]}}